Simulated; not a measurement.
{"formula": "Sc2Ti3Zn2", "space_group": "R3m", "property": "magnetic ordering temperature, exchange couplings and magnons", "method": {"name": "r²SCAN linear response, with a classical Monte Carlo", "program": "The DFT code and UppASD 6.0.2"}, "notes": ["The spins are turned slightly, with all the electrons free to relax, and the energy is mapped on E = −Σ J e·e over pairs of unit vectors, so a positive J favours parallel spins.", "The model leaves out anisotropy, which can hold a collinear order against a small gain.", "The Curie–Weiss temperature is much rougher than an ordering temperature, and can have the wrong sign where couplings compete.", "A coupling's neighbours are the number of such pairs that an atom of its first site has, on average.", "An element's sites are numbered as they come in the structure."], "caution": "Some of these results are doubtful; see the notes after them.", "values": {"curie_temperature_K": null, "mean_field_temperature_K": null, "curie_weiss_temperature_K": 24, "model_keeps_the_order": false, "magnon_bandwidth_meV": null, "mean_spins_with_what_they_induce_μB": {"Ti1": 0.36, "Ti3": 0.18}, "chief_couplings": [{"pair": "Ti1–Ti3", "distance_Å": 2.67, "neighbours": 3, "spins": "opposed", "J_meV": -2.03}, {"pair": "Ti1–Ti3", "distance_Å": 5.33, "neighbours": 3, "spins": "opposed", "J_meV": -0.49}, {"pair": "Ti1–Ti3", "distance_Å": 7.05, "neighbours": 6, "spins": "opposed", "J_meV": -0.17}, {"pair": "Ti1–Ti3", "distance_Å": 10.38, "neighbours": 3, "spins": "opposed", "J_meV": -0.17}, {"pair": "Ti1–Ti3", "distance_Å": 10.38, "neighbours": 3, "spins": "opposed", "J_meV": -0.09}, {"pair": "Ti1–Ti1", "distance_Å": 4.61, "neighbours": 6, "spins": "parallel", "J_meV": 2.48}, {"pair": "Ti1–Ti1", "distance_Å": 7.99, "neighbours": 6, "spins": "parallel", "J_meV": 0.34}, {"pair": "Ti1–Ti1", "distance_Å": 8.66, "neighbours": 6, "spins": "parallel", "J_meV": -0.21}, {"pair": "Ti3–Ti3", "distance_Å": 4.61, "neighbours": 6, "spins": "parallel", "J_meV": 0.68}]}, "structure": {"cell": {"a": 4.611, "c": 20.491}, "sites": [["Sc", "3a", 0, 0, 0], ["Sc", "3a", 0, 0, 0.4344], ["Ti", "3a", 0, 0, 0.1698], ["Ti", "3a", 0, 0, 0.5744], ["Ti", "3a", 0, 0, 0.8465], ["Zn", "3a", 0, 0, 0.2954], ["Zn", "3a", 0, 0, 0.7129]], "relaxed_in": "r²SCAN", "starting_structure": "a calculated one from the Open Quantum Materials Database"}, "ground_state": {"method": "r²SCAN", "program": "dft", "energy_above_hull_meV_per_atom": 78, "magnetic_order": "ferrimagnetic", "kind_of_order_is_decided_in_this_method": false}, "notes_on_the_results": {"notes": ["In this calculation it is a metal. The moment on Ti2 (0.23 μB) counts as induced, and not as a spin. Induced moments are by Hirshfeld's partitioning. The spins of Ti1 are given the atoms' own moments, by Hirshfeld's partitioning, since the DFT code's figure for the moment that turns with each is much smaller, or of the other sign. The magnons depend on that choice, and are rough.", "All of one atom's couplings add up to: Ti1 +24.4, Ti3 +14.2 meV. In such a sum each counts as positive where it favours this order. The model fades them out between 12 and 24 Å, and each sum is of the faded ones, though the chief couplings are given whole. In the model, parallel spins lie 9.0 meV per spin above this order, with the structure held.", "Cooled in UppASD, the model ends in a spiral or canted state, 0.43 meV per spin below this order. That gain is 4.3% of the cooled state's energy. In that state the Ti1–Ti3 pairs at 9.95 Å that are opposed in this order have a mean cosine of +0.46, and the Ti1–Ti3 pairs at 10.38 Å that are opposed in this order have a mean cosine of +0.54.", "In a classical Monte Carlo (UppASD) the cooled state orders at 56 K, against 86 K in mean field. Since that state isn't the collinear order that was calculated, neither of its temperatures is given as a value. Couplings from small turns may not hold so far from the calculated order, so they suggest only that turning some spins would lower it. Moments this small change their size as they turn, which the model leaves out, so the temperatures may be wrong by a factor of two or more. In a ferrimagnet the Curie–Weiss temperature describes only the susceptibility far above the transition, and says little about the transition itself.", "The response is on a k-mesh of 864 points, with a smearing of 0.1 eV.", "A metal's distant couplings converge slowly. In our test on 142 metals of up to 16 atoms, by the force theorem, a k-mesh 1.5 times as fine, with the couplings faded out by 36 Å, changed the mean-field temperature by a median 1%. It changed those stiffnesses and magnon speeds that we would give as values by a median 3%, and one in ten by over 14%, and it reversed the order's stability against small turns in 9 of the metals.", "The remaining notes are on the crystal's structure and ground state.", "DFT often gives a metal weak moments that the real one lacks, so this one's may not be real."]}, "run_times": {"this_property": ["r²SCAN single point (7 atoms, 196 k-points, spin-polarised, light settings): 21 s on 4 vCPUs (Intel Xeon).", "r²SCAN single point with exchange couplings (7 atoms, 864 k-points, spin-polarised): 35 min on 8 vCPUs (Intel Xeon).", "UppASD, classical Heisenberg Monte Carlo temperature scan with the model's ground state (2 spins and 943 couplings per cell, supercells of some thousands of spins): 14 min on 2 vCPUs (Intel Xeon).", "Together these used 5.2 vCPU-hours."]}}